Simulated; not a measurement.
{"formula": "V6FeAl", "space_group": "Amm2", "property": "magnetocrystalline anisotropy and orbital moments", "method": {"name": "r²SCAN with spin–orbit coupling, in the projected form, by second variation, summed by tetrahedra, without the spins' canting", "program": "dft", "known_error": "On 20 ferromagnetic metals in our tests, given their measured structures and orders, it had the measured easy direction for 16 and the anisotropy constant within a factor of two for 10, but another order can reverse its sign. r²SCAN has no unique form for spins that can tilt. On 60 random magnets with small cells, in the DFT code but with smearing, older PAW data and coarser k-meshes, the spin–orbit part in its multicollinear form, which we trust less, differed from the projected form's by a median of 21%, and had the other sign for 6."}, "notes": ["In the calculated order, spins are opposed in all of the Fe–V4 pairs at 2.56 Å and in all of the Fe–V3 pairs at 2.56 Å. An element's sites are numbered as they come in the structure. The real crystal's pattern can be another.", "The anisotropy is for 0 K, and includes the dipolar energy. We haven't tested the orbital moments against measurements.", "The remaining notes are on the crystal's structure and ground state.", "r²SCAN puts the magnetic metals Cr, Fe and Co too low in energy beside many of their compounds, so one that has been made can seem unstable, most of all where that element is among its competing phases.", "r²SCAN can give a metal moments that are too large, or that the real one lacks, and can choose the wrong order."], "caution": "Some of these results are doubtful; see the notes after them.", "values": {"anisotropy_constant_MJ_per_m3": 0.012, "anisotropy_energy_meV_per_magnetic_atom": 0.0013, "easy_axis": "b", "hard_axis": "c", "direction_is_clear_of_the_k_point_error": false, "orbital_moments_μB": {"spins along b": {"V1": -0.008, "V2": -0.003, "V3": -0.01, "V4": -0.012, "Fe": 0.033}, "spins along a": {"V1": -0.004, "V2": -0.004, "V3": -0.013, "V4": -0.011, "Fe": 0.035}}}, "structure": {"cell": {"a": 4.189, "b": 5.926, "c": 8.476}, "sites": [["V", "2a", 0, 0, 0], ["V", "2b", 0.5, 0, 0.2589], ["V", "4d", 0, 0.2357, 0.2565], ["V", "4e", 0.5, 0.2483, 0.5099], ["Fe", "2a", 0, 0, 0.5171], ["Al", "2b", 0.5, 0, 0.7633]], "relaxed_in": "r²SCAN", "starting_structure": "a calculated one from the Alexandria database"}, "ground_state": {"method": "r²SCAN", "program": "dft", "energy_above_hull_meV_per_atom": 86, "magnetic_order": "ferrimagnetic", "kind_of_order_is_decided_in_this_method": false}, "notes_on_the_results": {"notes": ["Spin–orbit coupling is added to the collinear state by second variation. In r²SCAN the spin moments within atomic spheres are V1 0.56, V2 0.42, V3 −0.54, V4 −0.59, Fe 1.96 μB. The magnetic atoms are taken to be those of V1, V3, V4 and Fe.", "The easiest direction comes out as b. Spins along a cost 0.0013 meV per magnetic atom more, and along c, the hardest, 0.0035. The barrier between the first two is K = 0.0120 MJ/m³, to within about 0.0369 from the k-points and how they are summed. K is too near its error, so which direction is easier isn't settled.", "In meV per magnetic atom, the energy along a less that along b is made of −0.0001 from spin–orbit coupling in second variation with smearing, +0.0000 from removing the smearing and +0.0014 from the dipolar fields between the atoms (without a sample's shape). Half the change in each element's spin–orbit energy is V +0.0025, Fe −0.0027, Al +0.0000. That splits what two elements cause together equally between them, and would add up to the first part if second order were exact.", "Orbital moments are means over a site's atoms, projected on orthogonalised (Löwdin) atomic orbitals, in second variation, and positive where parallel to the atom's spin.", "The elements' parts nearly cancel, so second variation may be far off a self-consistent result.", "The dipolar part is summed over the spin density of the run without spin–orbit coupling. It leaves out each atom's field on itself, taking an atom to be all the points that lie nearest to it.", "In its projected form, r²SCAN sees the spin density only along the direction that is being tested, so a tilt of the spins away from that direction has no exchange field. Symmetry lets the spins cant when they lie along some of these directions. The projected form leaves out the energy of that canting, which can exceed the whole anisotropy, and reverse its sign.", "The finest k-mesh has 3,528 points. The directions' energies are summed on it by tetrahedra, which have no smearing but converge more slowly with the k-mesh. The density, the spin and orbital moments and the elements' shares have a Gaussian smearing of 0.1 eV. The PAW data and the cutoff, of 561 eV, are the defaults of the DFT code.", "The remaining notes are on the crystal's structure and ground state.", "Another structure of this formula, one from OQMD in space group Pm-3, lies 37 meV per atom below the crystal.", "The magnetic order is undecided, since the lowest states are too close to rank with confidence."]}, "run_times": {"this_property": ["r²SCAN single point (8 atoms, 441 k-points, spin-polarised): 64 s on 4 vCPUs (Intel Xeon).", "NumPy and SciPy, dipolar sum over the spin density: 5 s on 4 vCPUs (Intel Xeon).", "r²SCAN single point with force-theorem magnetic anisotropy, continued from the converged state (8 atoms, 441 k-points, 3,528-point k-mesh for the non-self-consistent bands, spin-polarised): 10 min on 4 vCPUs (Intel Xeon).", "Together these used 45 vCPU-minutes."]}}